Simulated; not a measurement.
{"formula": "K2CuCl3", "space_group": "Pnma", "property": "relaxed structure and formation energy", "method": {"name": "r²SCAN+rVV10", "program": "dft", "known_error": "On compounds with a large volume per atom in our tests, it missed measured formation enthalpies by 0.06 eV per atom and volumes by 1.7% on average. Its competing phases and elements may have used any of our builds. Put on one zero, their energies agreed within 0.13 meV per atom in nine of ten, but about one magnetic run in fifty ended in another state."}, "notes": ["A learned potential took the relaxation's first steps, and DFT finished it. No distortion of lower symmetry was looked for, except any that an order of spins or orbitals brings, so the crystal may be unstable against one.", "The hull is built from a list of measured and predicted phases of these elements, in the same method. Most of those were relaxed by a learned potential and then loosely by DFT, which in a few left the potential's cell as it was.", "In our tests the cohesive energies of 22 transition metals missed by 0.4 eV per atom on average, and a compound carries its elements' errors in proportion.", "A label such as K1 counts that element's sites, in the structure's order.", "The formation energy is relative to bcc K, fcc Cu and Cl₂ molecules.", "Our list of phases has no other structure of this formula, so none was compared.", "r²SCAN binds monovalent Cu in halides too weakly against divalent Cu and the metal, by 0.3 to 0.5 eV for each Cu atom in our tests against measurement. So it makes the real CuCl, CuBr and CuI unstable, and halides with less Cu too stable.", "r²SCAN+rVV10 puts Cu's and Ag's filled d levels too high, so such a compound's gap is typically 1 to 2 eV too narrow, and can close."], "values": {"formation_energy_eV_per_atom": -1.741, "energy_above_hull_meV_per_atom": 0, "cohesive_energy_eV_per_atom": 3.39, "band_gap_eV": 2.62, "gap_is_direct": true, "least_direct_gap_eV": 2.62, "density_g_per_cm3": 2.75, "volume_Å3_per_atom": 24.94, "magnetic_order": "none", "dimensions_of_bonding": 3, "is_polar": false, "nearest_neighbours_Å": {"Cu–Cl": 2.32, "K–Cl": 3.09}, "neighbours": {"K1": "7 Cl at 3.09 to 3.16 Å", "K2": "7 Cl at 3.14 to 3.19 Å", "Cu": "4 Cl (2 at 2.32 and 2 at 2.35 Å) [CuCl₄ tetrahedron, angles 106 to 119°]", "Cl1": "1 Cu at 2.32 Å and 5 K (2 at 3.09, 1 at 3.16 and 2 at 3.17 Å)", "Cl2": "2 Cu at 2.35 Å (119° apart) and 4 K (1 at 3.15, 1 at 3.16 and 2 at 3.19 Å)", "Cl3": "1 Cu at 2.32 Å and 5 K (2 at 3.12, 2 at 3.14 and 1 at 3.15 Å)"}, "shortest_distances_of_other_pairs_Å": {"K–Cu": 3.49}, "lowest_mixture_of_other_formulas": [{"formula": "K2Cu2Cl5", "space_group": "Ima2", "share_of_atoms": 0.5, "formation_energy_eV_per_atom": -1.447, "structure_is_from": "Alexandria"}, {"formula": "KCl", "space_group": "Fm-3m", "share_of_atoms": 0.444, "formation_energy_eV_per_atom": -2.288, "structure_is_from": "the Materials Project"}, {"formula": "Cu", "share_of_atoms": 0.056}], "energy_above_that_mixture_meV_per_atom": 0}, "structure": {"cell": {"a": 11.866, "b": 4.058, "c": 12.431}, "sites": [["K", "4c", 0.0133, 0.25, 0.1746], ["K", "4c", 0.174, 0.25, 0.5189], ["Cu", "4c", 0.2546, 0.25, 0.8014], ["Cl", "4c", 0.1346, 0.25, 0.9484], ["Cl", "4c", 0.2769, 0.25, 0.2107], ["Cl", "4c", 0.4405, 0.25, 0.8604]], "relaxed_in": "r²SCAN+rVV10", "before_relaxation": {"source": "a calculated one from the Materials Project", "space_group": "Pnma", "cell": {"a": 11.994, "b": 4.094, "c": 12.543}, "sites": [["K", "4c", 0.0129, 0.25, 0.175], ["K", "4c", 0.174, 0.25, 0.5195], ["Cu", "4c", 0.2548, 0.25, 0.8029], ["Cl", "4c", 0.1348, 0.25, 0.9476], ["Cl", "4c", 0.276, 0.25, 0.2121], ["Cl", "4c", 0.4393, 0.25, 0.8604]]}}, "notes_on_the_results": {"notes": ["Through its 4 Cl, Cu shares corners with 2 Cu (Cu–Cl–Cu 119°). That count leaves out K.", "The relaxed crystal is itself among the listed phases, one from the Materials Project, and the Materials Project or the COD lists a sample in its space group.", "No moments survive from a start with parallel spins.", "The band gap is direct, at Γ. The valence bands are as high at a point near k = (0, 0, 0.22), to within 0.01 eV. Here k is in the reciprocal axes of the conventional cell."]}, "run_times": {"relaxation_and_ground_state": ["r²SCAN+rVV10 single point, 2 runs (24 atoms): 15 s (20 k-points, spin-polarised) and 15 s (84 k-points) on 16 vCPUs (AMD EPYC).", "r²SCAN+rVV10 relaxation (24 atoms, 20 k-points, 5 steps): 14 s on 16 vCPUs (AMD EPYC).", "r²SCAN+rVV10 single point with band energies, 2 runs (24 atoms, 20 k-points): 12 s (bands at 12 k-points) and 19 s (bands at 55 k-points) on 16 vCPUs (AMD EPYC).", "Together these used 20 vCPU-minutes."]}}